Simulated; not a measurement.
{"material": "amorphous MgSiO₃ on monolayer WSe₂", "family": "amorphous insulators on monolayer channels", "design": {"channel": "WSe2", "host": "Mg", "guest": "Si", "share": 0.5, "nitrogen": 0}, "what": "one cell of amorphous MgSiO₃", "formula": "Mg24O72Si24", "method": "Quenched from the melt with the learned potential PET-MAD, which also gave the vibrations, and relaxed with its cell in r²SCAN (our DFT code). The gap with vibrations is from one snapshot, so its difference from the gap at rest is noisy. A gap is at Γ. It passes over one filled level for every 20 anions, and up to as many empty ones that are spread over fewer than ten atoms. The optical permittivity is from r²SCAN in VASP.", "check_against_measurements": {"summary": "This method failed its check, against 20 barriers for holes by photoemission on MoS₂ and WS₂ of one or more layers. A change of insulator was 1.31 eV off (root mean square), where 0.5 was allowed and predicting no change gives 1.28. The values were 1.0 eV off, and the worst, one each of TiO₂ and ZnO, 2.5 eV. Three changes of channel on silica were 0.95 eV off, against 0.57. Six conduction edges by internal photoemission were from 0.4 eV too low to 1.4 eV too high. These figures are from before hydrogen was tethered to the anions in the melt. The channel's gap, which the barrier for electrons subtracts, is unchecked, as are the density, the permittivity and the bonds.", "properties": {}}, "caveats": ["By our own rule, a cell is partly crystallised if its cations' strongest Bragg peak is over half a perfect crystal's. Glassy ones have 0.15 to 0.4 of it, and some lie between.", "The hybrid's gaps of these glasses can miss those of real films by about 2 eV either way. Silica's is 9.9 eV against a measured 8.9 (Afanas'ev and Stesmans, 2000)."], "quench_ps": 14.1, "partly_crystallised": false, "density_g_cm3": 2.587, "optical_permittivity_zz": 2.39, "gap_ev": {"r2scan": 4.572, "hse06": 5.672, "dielectric_dependent_pbe0": 8.116, "dielectric_dependent_pbe0_with_vibrations": 8.041}, "cations": {"Mg": {"anions_around": 4.667, "median_bond_angstrom": 2.024}, "Si": {"anions_around": 4.0, "median_bond_angstrom": 1.63}}, "largest_force_left_ev_angstrom": 0.07, "structure_from_learned_potential": {"lattice_angstrom": [[11.569, 0.0, 0.0], [0.0, 11.569, 0.0], [0.0, 0.0, 11.569]], "sites_fractional": [["O", 0.6384, 0.8983, 0.5899], ["O", 0.6516, 0.0039, 0.3934], ["O", 0.0589, 0.3245, 0.7805], ["O", 0.5036, 0.0811, 0.5634], ["O", 0.6663, 0.3683, 0.0543], ["Mg", 0.0955, 0.7043, 0.1802], ["Mg", 0.9303, 0.3971, 0.2389], ["O", 0.4927, 0.3198, 0.2133], ["O", 0.3249, 0.2224, 0.5745], ["Si", 0.787, 0.3234, 0.0036], ["O", 0.1125, 0.7796, 0.8165], ["O", 0.8954, 0.9755, 0.0353], ["Mg", 0.5093, 0.4747, 0.5371], ["O", 0.9841, 0.6823, 0.4386], ["Mg", 0.8787, 0.4496, 0.7417], ["O", 0.7579, 0.1889, 0.9569], ["Mg", 0.2591, 0.1714, 0.7204], ["O", 0.3155, 0.9109, 0.6558], ["O", 0.5873, 0.5117, 0.3903], ["Mg", 0.6922, 0.7411, 0.5123], ["Mg", 0.5141, 0.6709, 0.3007], ["Si", 0.3748, 0.9285, 0.7796], ["Mg", 0.0096, 0.3554, 0.9733], ["Si", 0.6281, 0.1429, 0.9234], ["Mg", 0.8279, 0.0113, 0.885], ["O", 0.4912, 0.2666, 0.4282], ["O", 0.9985, 0.8324, 0.1878], ["O", 0.1714, 0.3407, 0.1663], ["Mg", 0.4263, 0.6848, 0.8355], ["O", 0.8835, 0.2662, 0.6631], ["Si", 0.9902, 0.2049, 0.7329], ["O", 0.3345, 0.6794, 0.6901], ["O", 0.3127, 0.8475, 0.8831], ["Si", 0.1734, 0.4048, 0.8093], ["O", 0.7396, 0.3621, 0.4883], ["Mg", 0.0735, 0.6192, 0.8519], ["Si", 0.8322, 0.728, 0.7626], ["O", 0.0938, 0.1382, 0.6605], ["O", 0.0632, 0.5324, 0.2066], ["O", 0.5662, 0.1129, 0.0493], ["Mg", 0.0235, 0.0782, 0.9892], ["Mg", 0.0639, 0.025, 0.537], ["Si", 0.1729, 0.8431, 0.9261], ["Si", 0.1898, 0.47, 0.223], ["O", 0.4257, 0.4358, 0.9907], ["Si", 0.2659, 0.5764, 0.6235], ["O", 0.4056, 0.6619, 0.9947], ["O", 0.3356, 0.2138, 0.0412], ["O", 0.954, 0.5152, 0.6056], ["O", 0.179, 0.7607, 0.0376], ["Si", 0.9141, 0.937, 0.1696], ["O", 0.8538, 0.3865, 0.8962], ["Si", 0.7237, 0.4733, 0.4065], ["Mg", 0.6535, 0.8867, 0.762], ["Si", 0.5079, 0.0197, 0.1379], ["O", 0.3997, 0.9614, 0.074], ["O", 0.9512, 0.1194, 0.8358], ["O", 0.6413, 0.7776, 0.3542], ["O", 0.5477, 0.2446, 0.8754], ["O", 0.1509, 0.9775, 0.9493], ["Si", 0.4511, 0.2234, 0.2996], ["Mg", 0.1928, 0.8009, 0.668], ["O", 0.1121, 0.2184, 0.9939], ["Si", 0.4096, 0.5459, 0.0739], ["O", 0.5909, 0.9187, 0.1834], ["O", 0.6924, 0.6921, 0.7815], ["O", 0.5251, 0.3175, 0.6368], ["O", 0.2874, 0.3283, 0.7977], ["O", 0.3815, 0.7691, 0.2319], ["O", 0.7106, 0.472, 0.7005], ["Si", 0.4637, 0.2158, 0.5594], ["O", 0.0994, 0.861, 0.5357], ["O", 0.5124, 0.5658, 0.168], ["O", 0.7842, 0.5913, 0.4617], ["Si", 0.1065, 0.7433, 0.4608], ["Mg", 0.3525, 0.7977, 0.0719], ["O", 0.1756, 0.6583, 0.551], ["O", 0.9238, 0.0741, 0.4567], ["Mg", 0.4931, 0.2908, 0.0448], ["O", 0.5755, 0.6397, 0.5984], ["O", 0.2849, 0.541, 0.1464], ["O", 0.1244, 0.4727, 0.9225], ["O", 0.9499, 0.2632, 0.347], ["O", 0.1802, 0.519, 0.7221], ["Mg", 0.2786, 0.3431, 0.459], ["Mg", 0.6189, 0.4399, 0.1988], ["O", 0.9122, 0.6299, 0.8169], ["Si", 0.2352, 0.086, 0.3019], ["Mg", 0.4565, 0.381, 0.8264], ["Mg", 0.4489, 0.7934, 0.6014], ["Mg", 0.698, 0.3013, 0.6466], ["O", 0.289, 0.9608, 0.3315], ["O", 0.658, 0.0285, 0.8508], ["O", 0.7999, 0.9125, 0.2473], ["Si", 0.9831, 0.1284, 0.3422], ["Mg", 0.8443, 0.2236, 0.4943], ["O", 0.2244, 0.4519, 0.3538], ["O", 0.1221, 0.102, 0.3845], ["Si", 0.672, 0.902, 0.2974], ["O", 0.392, 0.7775, 0.4478], ["O", 0.5115, 0.542, 0.7885], ["O", 0.8956, 0.3206, 0.0947], ["O", 0.1963, 0.1063, 0.1692], ["O", 0.8244, 0.8615, 0.7982], ["Mg", 0.3041, 0.0587, 0.9776], ["Si", 0.6261, 0.5804, 0.7202], ["O", 0.8454, 0.7235, 0.6171], ["O", 0.4792, 0.0956, 0.2527], ["O", 0.7141, 0.135, 0.5745], ["Si", 0.6346, 0.0296, 0.5312], ["O", 0.9652, 0.0625, 0.2216], ["O", 0.3589, 0.0617, 0.8163], ["Si", 0.9026, 0.6172, 0.535], ["Si", 0.2088, 0.2302, 0.0931], ["Si", 0.3162, 0.8208, 0.3413], ["O", 0.1825, 0.7581, 0.3422], ["O", 0.3111, 0.2038, 0.332], ["O", 0.4909, 0.8462, 0.7721], ["O", 0.3409, 0.4812, 0.5583], ["O", 0.7736, 0.453, 0.2784]]}, "structure_after_r2scan": {"lattice_angstrom": [[11.806, -0.082, 0.1], [-0.082, 11.006, 0.113], [0.1, 0.113, 11.905]], "sites_fractional": [["O", 0.6362, 0.8878, 0.5808], ["O", 0.6603, 0.0081, 0.3875], ["O", 0.0533, 0.3222, 0.7816], ["O", 0.5018, 0.0713, 0.5452], ["O", 0.6709, 0.3723, 0.0575], ["Mg", 0.0993, 0.7149, 0.1821], ["Mg", 0.9309, 0.4077, 0.2379], ["O", 0.4934, 0.3246, 0.2121], ["O", 0.3191, 0.2116, 0.5683], ["Si", 0.7897, 0.3262, 0.0087], ["O", 0.1258, 0.776, 0.8195], ["O", 0.9063, 0.9742, 0.0398], ["Mg", 0.5086, 0.4653, 0.5266], ["O", 0.9879, 0.6782, 0.443], ["Mg", 0.8697, 0.4411, 0.7436], ["O", 0.7588, 0.1838, 0.9673], ["Mg", 0.2564, 0.1434, 0.711], ["O", 0.2887, 0.9527, 0.6775], ["O", 0.5901, 0.5153, 0.3853], ["Mg", 0.6948, 0.7352, 0.5074], ["Mg", 0.5204, 0.6661, 0.2947], ["Si", 0.378, 0.9393, 0.7775], ["Mg", 0.008, 0.3588, 0.9758], ["Si", 0.6301, 0.1426, 0.9311], ["Mg", 0.8254, 0.0076, 0.8972], ["O", 0.4785, 0.2743, 0.4249], ["O", 0.0074, 0.8467, 0.2032], ["O", 0.1731, 0.3401, 0.1696], ["Mg", 0.4197, 0.6881, 0.8368], ["O", 0.8794, 0.2595, 0.6684], ["Si", 0.9869, 0.1994, 0.7332], ["O", 0.3356, 0.6844, 0.6862], ["O", 0.3243, 0.8456, 0.8788], ["Si", 0.1719, 0.3952, 0.8087], ["O", 0.7298, 0.3584, 0.4886], ["Mg", 0.066, 0.6137, 0.8324], ["Si", 0.8268, 0.7291, 0.7534], ["O", 0.0864, 0.1344, 0.6585], ["O", 0.0704, 0.5383, 0.2064], ["O", 0.5634, 0.116, 0.0542], ["Mg", 0.0343, 0.0699, 0.9751], ["Mg", 0.0591, 0.0284, 0.5331], ["Si", 0.1884, 0.8419, 0.9233], ["Si", 0.1944, 0.4738, 0.223], ["O", 0.4262, 0.4361, 0.9898], ["Si", 0.2696, 0.575, 0.6224], ["O", 0.4136, 0.6711, 0.9968], ["O", 0.3338, 0.2163, 0.0466], ["O", 0.9476, 0.507, 0.6076], ["O", 0.1875, 0.7706, 0.0428], ["Si", 0.9168, 0.9451, 0.1743], ["O", 0.8566, 0.3879, 0.9007], ["Si", 0.7222, 0.4726, 0.4033], ["Mg", 0.6525, 0.8936, 0.7535], ["Si", 0.5062, 0.0185, 0.1447], ["O", 0.4004, 0.9596, 0.0827], ["O", 0.9512, 0.111, 0.8375], ["O", 0.6411, 0.7735, 0.3552], ["O", 0.5574, 0.251, 0.8803], ["O", 0.1693, 0.9854, 0.9352], ["Si", 0.4449, 0.2271, 0.2989], ["Mg", 0.1978, 0.8093, 0.665], ["O", 0.1113, 0.2216, 0.9984], ["Si", 0.4151, 0.5477, 0.0731], ["O", 0.5923, 0.9165, 0.1862], ["O", 0.6884, 0.6918, 0.7705], ["O", 0.5184, 0.3073, 0.6294], ["O", 0.2812, 0.3123, 0.7983], ["O", 0.3858, 0.7666, 0.2501], ["O", 0.7043, 0.4607, 0.7061], ["Si", 0.4545, 0.2088, 0.5512], ["O", 0.1031, 0.8619, 0.5354], ["O", 0.5175, 0.5678, 0.1617], ["O", 0.7878, 0.5902, 0.4602], ["Si", 0.1097, 0.7389, 0.4642], ["Mg", 0.3506, 0.7914, 0.0918], ["O", 0.1757, 0.6531, 0.5541], ["O", 0.9211, 0.0747, 0.4576], ["Mg", 0.4982, 0.2934, 0.0487], ["O", 0.5763, 0.628, 0.5949], ["O", 0.2925, 0.5452, 0.146], ["O", 0.1265, 0.473, 0.9156], ["O", 0.9477, 0.2788, 0.3553], ["O", 0.1844, 0.5114, 0.7181], ["Mg", 0.2746, 0.344, 0.4572], ["Mg", 0.6254, 0.4417, 0.1979], ["O", 0.907, 0.6293, 0.8068], ["Si", 0.2262, 0.0891, 0.3001], ["Mg", 0.4457, 0.3721, 0.8316], ["Mg", 0.4671, 0.7804, 0.5968], ["Mg", 0.6855, 0.2918, 0.6461], ["O", 0.284, 0.9642, 0.3353], ["O", 0.6571, 0.0217, 0.8632], ["O", 0.7987, 0.9065, 0.2389], ["Si", 0.9778, 0.1378, 0.3457], ["Mg", 0.8438, 0.2261, 0.5026], ["O", 0.2276, 0.4584, 0.3507], ["O", 0.1148, 0.1098, 0.3804], ["Si", 0.6749, 0.9017, 0.294], ["O", 0.3787, 0.7909, 0.4663], ["O", 0.5052, 0.5411, 0.7881], ["O", 0.8945, 0.3301, 0.0974], ["O", 0.19, 0.1005, 0.1707], ["O", 0.8207, 0.8674, 0.7909], ["Mg", 0.3221, 0.0615, 0.9742], ["Si", 0.62, 0.5727, 0.7188], ["O", 0.8429, 0.725, 0.6122], ["O", 0.478, 0.0934, 0.2579], ["O", 0.7105, 0.1268, 0.5768], ["Si", 0.6332, 0.0246, 0.5214], ["O", 0.952, 0.0785, 0.2273], ["O", 0.386, 0.0744, 0.8231], ["Si", 0.9013, 0.614, 0.5356], ["Si", 0.2066, 0.2285, 0.0932], ["Si", 0.3155, 0.8206, 0.3531], ["O", 0.1852, 0.7531, 0.3482], ["O", 0.307, 0.2087, 0.3261], ["O", 0.4875, 0.8545, 0.7504], ["O", 0.3436, 0.4811, 0.5535], ["O", 0.7732, 0.4547, 0.2791]]}, "run_times": ["r²SCAN and HSE06 on the channel in our DFT code, 2 runs (3 to 12 atoms): 24 to 45 s each on 16 vCPUs (AMD EPYC, Intel Xeon).", "melt, quench and vibrations of the glass with PET-MAD, 6 runs (120 atoms): 3,242 to 4,259 s each on 4 vCPUs (AMD EPYC).", "r²SCAN relaxation of the glass in our DFT code, 6 runs (120 atoms): 161 to 710 s each on 16 vCPUs (Intel Xeon).", "levels of the glass in our DFT code, once with HSE06 and twice with dielectric-dependent PBE0, 6 runs (120 atoms): 285 to 844 s each on 16 vCPUs (AMD EPYC, Intel Xeon).", "melt and quench of the film with PET-MAD, 16 runs (157 atoms): 1,236 to 3,500 s each on 4 vCPUs (AMD EPYC, Intel Xeon).", "relaxation of the sheet on the film with PET-MAD and D3, 16 runs (193 atoms): 312 to 792 s each on 4 vCPUs (AMD EPYC, Intel Xeon).", "r²SCAN+rVV10 relaxation of the stack in our DFT code, 16 runs (193 atoms): 72 to 167 s each on 16 vCPUs (AMD EPYC, Intel Xeon)."]}